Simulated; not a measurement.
{"formula": "Pr3NbO7", "space_group": "Cmcm", "property": "Bader charges", "method": {"name": "r²SCAN, with Bader's analysis of the density", "program": "our DFT code", "known_error": "In our tests on ten compounds of lanthanides with 4f in the core, our DFT code's charge on the lanthanide was 0.03 to 0.08 e higher than VASP's, and no other element's differed by more."}, "notes": ["Sites are numbered by element in the order of the structure's list, and are given only where an element's atoms differ by 0.05 e or more.", "A Bader charge is not an oxidation state: in a salt it's usually smaller, and in an alloy it also counts how the atoms share the space.", "Our own script averages the atoms' charges, and gives any maximum of the density on a bond between two like atoms of a non-metal or metalloid to those atoms.", "The remaining notes are on the crystal's structure and ground state.", "Pr is calculated as trivalent, with its 4f electrons held in the core, so their moment and levels are left out. Its PAW file is pslibrary's, regenerated with an added f projector that was set by agreement with VASP.", "Pr's filled 4f level can really lie above the anions' bands, and narrow the gap greatly.", "The gap in r²SCAN is usually too narrow, unless a real 4f level lies inside it."], "structure": {"cell": {"a": 11.085, "b": 7.532, "c": 7.723}, "sites": [["Pr", "4a", 0, 0, 0], ["Pr", "8g", 0.2245, 0.3009, 0.25], ["Nb", "4b", 0, 0.5, 0], ["O", "4c", 0, 0.4304, 0.25], ["O", "8g", 0.1307, 0.0248, 0.25], ["O", "16h", 0.1253, 0.3147, 0.536]], "relaxed_in": "r²SCAN", "starting_structure": "a calculated one from the Materials Project"}, "values": {"mean_charges_e": {"Pr": 2.23, "Nb": 2.87, "O": -1.36}, "charges_of_unlike_sites_e": {"O1": -1.31, "O2": -1.43, "O3": -1.35}, "mean_basin_volumes_Å3": {"Pr": 17.2, "Nb": 8.8, "O": 14.4}}, "ground_state": {"method": "r²SCAN", "program": "our DFT code", "energy_above_hull_meV_per_atom": 0, "magnetic_order_without_4f_moments": "none"}, "run_times": {"this_property": ["Our DFT code, r²SCAN single point with Bader charges (22 atoms, 128 k-points): 35 s on 4 vCPUs (AMD EPYC)."]}}